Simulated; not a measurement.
{"formula": "ThPuH5", "space_group": "P4/mmm", "property": "magnetic ground state among collinear orders", "method": {"name": "r²SCAN", "program": "dft", "known_error": "On compounds of Ce, Yb and the actinides in our tests, it told rightly whether a magnet has a net moment or is an antiferromagnet in 29 of 41, and gave moments to 30 of 43 that have no magnetic order."}, "notes": ["The moments are spins alone, and a site's is that within a sphere whose radius is about 0.4 of its atom's shortest bond.", "The values with spin–orbit coupling rest on a further run, with no atom moved and the spins started along c. All the others leave it out. A small change in an actinide's spin doesn't show that the coupling matters little.", "A partly filled 5f shell has several states in r²SCAN, and a calculation can end in one that is up to 0.1 eV per atom above the lowest, with another gap and another ranking of the magnetic orders. In our tests, r²SCAN's volumes for metals with moments on plutonium ran from 6% too small to 10% too large.", "The moments on plutonium are the spins alone, without the orbital moment, which opposes the spin and is usually as large or larger. The real moments on plutonium, and their order, may be quite different, and in many such metals they vanish. With five 5f electrons plutonium's real moment is about 1 μB at most, and with six it is zero, so a larger spin here doesn't mean a larger real moment.", "The fillings of the 5f orbitals in these states weren't compared, so some of the difference between them may not be a coupling of the spins.", "DFT can miss strong correlation in the 5f bands of plutonium, so the real states at the Fermi level may be quite different.", "r²SCAN can give a metal moments that are too large, or that the real one lacks, and can choose the wrong order."], "caution": "Some of these results are doubtful; see the notes after them.", "values": {"magnetic_order": "antiferromagnetic", "kind_of_order_is_decided_in_this_method": true, "net_moment_μB_per_formula_unit": 0.0, "site_moments_μB": {"Pu": [4.7, -4.7]}, "with_spin_orbit": {"sizes_of_spin_moments_μB": {"Pu": 4.47}}, "without_it_on_the_same_k_points": {"sizes_of_spin_moments_μB": {"Pu": 4.69}}, "list_of_orders": [{"order": "spins opposed in all of the Pu–Pu pairs at 3.86 Å and all at 5.35 Å", "energy_meV_per_magnetic_atom": -50}, {"order": "the ground state's order (spins opposed in none of the Pu–Pu pairs at 3.86 Å and all at 5.35 Å)", "energy_meV_per_magnetic_atom": -50}, {"order": "spins opposed in all of the Pu–Pu pairs at 3.86 Å and none at 5.35 Å", "energy_meV_per_magnetic_atom": -42}, {"order": "parallel spins", "energy_meV_per_magnetic_atom": 0}]}, "structure": {"cell": {"a": 3.92, "c": 5.191}, "sites": [["Th", "1a", 0, 0, 0], ["Pu", "1d", 0.5, 0.5, 0.5], ["H", "1b", 0, 0, 0.5], ["H", "4i", 0, 0.5, 0.2395]], "relaxed_in": "r²SCAN", "starting_structure": "a calculated one from the Alexandria database"}, "ground_state": {"method": "r²SCAN", "program": "dft", "energy_above_hull_meV_per_atom": 16}, "notes_on_the_results": {"notes": ["By their coarse meshes of k-points, the list's energies can be several meV off.", "Spins are parallel out to 3.92 Å, and opposed in all of the Pu–Pu pairs at 5.19 Å and in none at 5.54 Å. The spins form alternating (001) layers, 5.2 Å apart.", "This is the lowest state found from six collinear starts. The list's distances and energies, per Pu, are from rougher runs with fewer k-points, on the structure relaxed from parallel spins. With the two compared states relaxed and with the full k-points, this state lies 62 meV per Pu below parallel spins. The order that is lowest in the list has no final run to set against this one, so the pattern of the opposed spins is in doubt. The list leaves out further states, from +2.0 up.", "Spin–orbit coupling takes the ground state's density of states at the Fermi level from 0.38 to 0.57 per eV per atom. So large a change may come from a sharp peak, and is then unreliable."]}}